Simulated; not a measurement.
{"title": "A matched pair for the selective deposition of ZrO₂: ZrCp(NMe₂)₃, with aniline as the inhibitor, on TiN(100) and on Si₃N₄", "precursor": "ZrCp(NMe₂)₃ [(cyclopentadienyl)tris(dimethylamido)zirconium]", "inhibitor": "aniline", "co-reactant": "H₂O [water]", "series": ["Selective deposition: each precursor, after aniline, on two surfaces. The first is bare TiN(100), and the second is amorphous Si₃N₄ with 4.3 NH₂ and 4.3 NH per nm²"], "method": "Plane-wave PAW DFT, on periodic slabs. Learned potentials quenched any glass and proposed the poses and paths, and r²SCAN+rVV10 refined the lowest, so it gives the structures, bond lengths and charges. The other functionals' energies are single points on those structures, with hybrids only where the slab has a gap. A lower pose or path may exist, and only a few sorts of first reaction were searched. On a layer those were up to three sorts at what is left of the surface, and one attack on the inhibitor.", "known_errors": "Such calculations failed our test of whether they predict a measured selectivity. A kinetic rule, which we fixed beforehand, turned their energies into a call of growth on one surface, on the other, or with no selectivity. It was right for 22 of 50 published cases (44%), where always saying “no selectivity” is right for 25. Of the 25 selective cases it got 6 and had 3 backwards, and it called 9 of the other 25 selective. Where all the functionals agreed it was right for 19 of 38. On 24 further cases it got 11, as does that same guess. This tests the slabs, the energies and that rule together, and says nothing of any one energy's accuracy. The simpler comparisons of rates that are given here weren't tested themselves, and neither they nor the methods' agreement should be read as a forecast of whether or where a film grows. Each surface is one small, ideal patch, which is taken to stay as it is. A rate is that of the most reactive site that was found, however scarce, so a face with few such sites can seem as reactive as one with many. Steps, grain boundaries, dirt, later reactions, the precursor's decomposition in the gas and the growth of nuclei are left out, so a ratio of first steps' rates isn't a film's selectivity. This method's transition states missed our check against measurements: r²SCAN+rVV10 put 18 of 19, mostly of small molecules on silicon and metals, lower against the gas than experiments do, and was off by 0.38 eV on average (76% of their mean size, or 3.7 decades in a rate at 250 °C), and rev-vdW-DF2 by 0.30 eV (59%). A second check judged r²SCAN+rVV10's mean errors by pass marks that we fixed beforehand. Its measurements are mostly of small molecules, and its desorptions mostly of weakly bound ones, near 200 K. The 55 free-energy barriers to desorption from metals were 22% off, mostly too high, which passes, but is no better than guessing one value for all (rev-vdW-DF2 was 30% off, mostly too low, and misses). Without Au and Ag r²SCAN+rVV10's error is 32%, which would miss. The 31 on bare oxides and graphite were 18% off, which passes (rev-vdW-DF2 was 29% off, and misses). The 20 prefactors of desorption were 1.5 decades off, mostly too high, which only just passes, but is no better than guessing one value for all. The 16 free-energy barriers to a first reaction on metals were 26% off, mostly too low, which misses (rev-vdW-DF2 was 26% off, mostly too low, and misses). The 14 free-energy barriers to a layer's decomposition on metals were 51% off, mostly too high, which misses, and is no better than guessing one value for all (rev-vdW-DF2 was 50% off, and misses). The worst was four times too high, in a perfect layer that left its fragments no free site, and 3 more layers gave no value. The 10 chances that a precursor reacts at a collision were 4.2 decades off, too high in 8, which misses, and is no better than guessing one value for all (rev-vdW-DF2 was 4.0 decades off, too high in 8, and misses). About half of those references are our estimates from the dose that saturates a face, whereas the calculation is for its best site. The 12 chances that H₂ or CH₄ reacts at a collision with a metal were 1.6 decades off, too high in 12, which passes (rev-vdW-DF2 was 1.0 decades off, too high in 10, and passes). The 43 full layers' densities were 27% off, which misses. On metals the outcome was right for 42 of 43 molecules that react on heating, and 18 of 27 that leave whole, which misses. Another 5 of its slowest cases hadn't ended. No rate was checked for a precursor of Mo, Ru or Hf, on a native oxide, or for any precursor on a layer. The Si₃N₄ slab isn't in its lowest form. The values here count from the slab as it was prepared, unless they say otherwise.", "definitions": "Energies are electronic ones, in eV, with no zero-point term. A binding energy, a top and a reaction energy count from the surface and the molecule apart, and are negative where they lie lower. A reaction's top is its highest saddle, or what stands in for one, and its products may lie higher still. Its barrier is that top above the whole molecule's bound state, as it's given. No barrier was searched between that state and the gas or a path's start, so the desorption barrier is taken as the binding's size. A reaction's values are those of the site where its path was followed, and its product may lie lower at another. A table of the fastest reaction's rates takes each method's own fastest at each temperature. But on a layer each reaction's way in from the gas was followed too, and gives the top where it's the harder step. A layer's loss counts from the intact layer, with any co-reactant apart. It's that of one of the better-held molecules, so a weaker one may go sooner, and the last ones later. A method that has no value for it is given r²SCAN+rVV10's in the fates. Those and the uptakes are a freshly dosed layer's, before any co-reactant. A star marks what is bound to the surface, and ·H a molecule or ligand that has taken up a hydrogen.", "rates": {"about": "Rates are by transition-state theory, from each named method's energies on r²SCAN+rVV10's structures, with a value for each temperature. The spread is the range of the methods' logarithms. rev-vdW-DF2 and optB88-vdW are close kin, so their agreement shows little. Gases are ideal, with their translation, rigid rotation, symmetry number and spin. Calculated vibrations are r²SCAN+rVV10's harmonic ones, of the whole molecule and of the surface's light atoms that it engages. A small imaginary one counts as real, and any under 50 cm⁻¹ is raised to that. Estimated vibrations come from a rule of ours, which turns a gas's rigid motions into soft vibrations and is fitted to calculated ones, so their prefactors are only typical ones. On 919 calculated states, most of them outside that fit, it misses the free energy's thermal part by 12% on average (about 13-fold in a rate at 280 °C), and by far more with bulky ligands, so it's shifted to match a like calculated state where there is one. For a bulky precursor that is bonded or reacting on an insulator's layer, that shift instead comes from fits of ours to how tightly its structure is held, made on about 4,000 calculated states. With each face left out in turn, they miss those states' thermal part by 5% on average (about threefold in a rate at 250 °C). They're less sure in the most crowded states, and at a top that is no saddle. On a conductor's layer the same fits are used, and are less sure, since they were made on insulators. They're corrected there by half of their mean miss on the clean face, for that precursor or else for others. Every site is taken to cover 0.2 nm², to match the calculated one, to ignore its neighbours and to trap each molecule that strikes it while it's empty. Desorption follows from that by detailed balance. “At once” marks a constant over kT/h, about 10¹³ s⁻¹, where this theory fails and no spread is given. A reaction's rate is how fast an unreacted site is converted for good, if that were its only reaction. A product can fall back until its by-product leaves, or until a further step uses it up, which is assumed to take a second. Only the time that a site spends unreacted is counted, so a rate can exceed that step's. A layer's group that leaves as a molecule counts as lost only once it's in the gas. An H atom that splits off an arriving molecule on a metal is assumed not to return. The rate includes the wait for a molecule, so it can't exceed the collisions, and methods that all reach that limit may still differ on the barrier. Tunnelling, other conformers and a weakly bound molecule's free gliding are left out, so the spread isn't the whole error. These are single steps on an ideal face, and not rates of growth.", "celsius": [150, 250, 350], "pressures_Pa": {"precursor": 10, "inhibitor": 100, "co-reactant": 100}}, "surfaces": {"TiN(100)": {"is": "bare TiN(100)", "work_function_eV": {"r²SCAN+rVV10": 2.79}}, "Si₃N₄": {"is": "amorphous Si₃N₄ with 4.3 NH₂ and 4.3 NH per nm²", "note": "This is one patch of 1.2 nm² of one glass, whose sites differ from each other and from other patches'. Its top has tetrahedra that share an edge, which may be unusually reactive.", "slab's_band_edges_from_the_vacuum_eV": {"r²SCAN+rVV10": {"highest_filled": -4.53, "lowest_empty": -0.76}, "HSE06-D3(BJ)": {"highest_filled": -5.15, "lowest_empty": -0.75}}}}, "precursor_on_the_clean_surfaces": {"TiN(100)": {"cell": "1.16 nm², 104 atoms before the gas, 3×3 k-points and 510 eV", "doubts": ["Some of these results are doubtful; see the notes after them."], "whole_molecule": {"held_by": "1 bond between its Zr and the face's N and 3 bonds between its N and the face's Ti", "shortest_distances_Å": {"its Zr to the face's N": 2.37, "its N to the face's Ti": 2.25}, "its_most_stretched_bond": "Zr–N, by 13%", "bader_charge_of_the_bound_molecule_e": -0.39, "binding_energy_eV": {"r²SCAN+rVV10": -2.45, "rev-vdW-DF2": -1.95, "optB88-vdW": -2.25, "spread": "0.50 eV (20%)"}, "vibrations": "calculated", "desorption": {"log10_prefactor_per_second_at_250_C": 23.4, "log10_rate_constant_per_second": {"r²SCAN+rVV10": [-4.3, 1.0, 4.6], "rev-vdW-DF2": [1.7, 5.8, 8.6], "optB88-vdW": [-2.0, 2.9, 6.2], "spread": [6.0, 4.8, 4.0]}}}, "fastest_reaction_by_r²SCAN+rVV10_at_250_C": {"equation": "ZrCp(NMe₂)₃ → Zr(C₅H₅)(NMe₂)₂* + NMe₂*", "doubts": ["Some of these results are doubtful; see the notes after them."], "sort": "scission of its Zr–NMe₂ bond", "lengths_at_its_top_Å": {"Zr–N, parting": 3.66}, "bader_charge_of_the_gas's_atoms_at_its_end_e": -0.5, "reaction_energy_eV": {"r²SCAN+rVV10": -2.86, "rev-vdW-DF2": -2.38, "optB88-vdW": -2.7, "spread": "0.48 eV (17%)"}, "vibrations": "calculated", "log10_prefactor_per_second_at_250_C": 12.4, "notes_on_the_results": {"doubts": ["One of its bonds parts where no saddle was located, so its saddle is that of another stage.", "On its path the molecule comes near its periodic image, so the values include that contact."]}}, "other_reactions": [{"equation": "ZrCp(NMe₂)₃ → Zr(NMe₂)₃* + C₅H₅*", "doubts": ["Some of these results are doubtful; see the notes after them."], "r²SCAN+rVV10": {"reaction_energy_eV": -2.18}, "notes_on_the_results": {"doubts": ["Its top is a constrained structure, and no saddle.", "At 250 °C its product mostly falls back.", "On its path the molecule comes near its periodic image, so the values include that contact."]}}, {"equation": "ZrCp(NMe₂)₃ → C₁₁H₂₂N₃Zr* + H*, by C–H scission, with the H going to the face's N", "doubts": ["Some of these results are doubtful; see the notes after them."], "r²SCAN+rVV10": {"reaction_energy_eV": -1.41}, "notes_on_the_results": {"doubts": ["At 250 °C its product mostly falls back.", "On its path the molecule comes near its periodic image, so the values include that contact.", "Its reaction energy is that of a lower form of the product, to which no way was calculated."]}}], "notes_on_the_results": {"doubts": ["The bound molecule comes within 2.9 Å of its periodic image, so its energy includes that contact."]}}, "Si₃N₄": {"cell": "1.16 nm², 105 atoms before the gas, 1×1 k-points and 510 eV", "whole_molecule": {"held_by": "1 hydrogen bond between its N and the face's H", "shortest_distances_Å": {"its N to the face's H": 2.1}, "bader_charge_of_the_bound_molecule_e": 0.0, "binding_energy_eV": {"r²SCAN+rVV10": -1.1, "rev-vdW-DF2": -0.97, "optB88-vdW": -1.3, "HSE06-D3(BJ)": -1.22, "ωB97M-V": -1.22, "spread": "0.33 eV (30%)"}, "vibrations": "calculated", "desorption": {"log10_prefactor_per_second_at_250_C": 19.1, "log10_rate_constant_per_second": {"r²SCAN+rVV10": [7.3, 9.6, 11.1], "rev-vdW-DF2": [8.8, 10.8, 12.1], "optB88-vdW": [4.9, 7.7, 9.5], "HSE06-D3(BJ)": [5.8, 8.4, 10.1], "ωB97M-V": [5.9, 8.5, 10.1], "spread": [2.6]}}}, "fastest_reaction_by_r²SCAN+rVV10_at_250_C": {"equation": "N–H* + ZrCp(NMe₂)₃ → N–Zr(C₅H₅)(NMe₂)₂* + HNMe₂", "sort": "exchange of its NMe₂ with the face's N–H", "lengths_at_its_top_Å": {"N–H, parting": 1.25, "H–N, forming": 1.35, "Zr–N, forming": 2.59}, "reaction_energy_with_the_by_product_in_the_gas_eV": {"r²SCAN+rVV10": -0.82, "rev-vdW-DF2": -0.72, "optB88-vdW": -0.95, "HSE06-D3(BJ)": -1.05, "ωB97M-V": -0.99, "spread": "0.33 eV (40%)"}, "desorption_barrier_of_the_by_product_eV": {"r²SCAN+rVV10": 0.28, "rev-vdW-DF2": 0.16, "optB88-vdW": 0.27, "HSE06-D3(BJ)": 0.17, "ωB97M-V": 0.33, "spread": "0.17 eV (61%)"}, "vibrations": "calculated", "log10_prefactor_per_second_at_250_C": 10.9}, "other_reactions": [{"equation": "N–H* + ZrCp(NMe₂)₃ → N–Zr(NMe₂)₃* + CpH", "r²SCAN+rVV10": {"reaction_energy_with_the_by_product_in_the_gas_eV": -0.12}, "notes_on_the_results": {"doubts": ["A neighbouring proton served, and at the path's end its group hasn't got the reacting group's own in return."]}}, {"equation": "ZrCp(NMe₂)₃ → ZrC₁₁H₂₃N₃*, with new covalent bonds, with further changes of bonds", "doubts": ["Some of these results are doubtful; see the notes after them."], "r²SCAN+rVV10": {"reaction_energy_eV": -1.54}, "notes_on_the_results": {"doubts": ["Bonds other than its own changed too, and the energies include that.", "Its reaction energy is that of a lower form of the product, to which no way was calculated."]}}]}}, "inhibitor_on_the_clean_surfaces": {"TiN(100)": {"cell": "1.16 nm², 104 atoms before the gas, 3×3 k-points and 510 eV", "whole_molecule": {"held_by": "1 bond between its N and the face's Ti", "shortest_distances_Å": {"its N to the face's Ti": 2.37}, "bader_charge_of_the_bound_molecule_e": -0.05, "binding_energy_eV": {"r²SCAN+rVV10": -1.35, "rev-vdW-DF2": -1.16, "optB88-vdW": -1.31, "spread": "0.19 eV (14%)"}, "vibrations": "calculated", "desorption": {"log10_prefactor_per_second_at_250_C": 17.6, "log10_rate_constant_per_second": {"r²SCAN+rVV10": [2.8, 5.7, 7.6], "rev-vdW-DF2": [5.0, 7.5, 9.1], "optB88-vdW": [3.2, 6.0, 7.9], "spread": [2.2, 1.8, 1.5]}}}, "fastest_reaction_by_r²SCAN+rVV10_at_250_C": {"equation": "aniline → NHPh* + H*, by N–H scission, with the H going to the face's N", "doubts": ["Some of these results are doubtful; see the notes after them."], "sort": "scission of its N–H bond at the face's N", "lengths_at_its_top_Å": {"N–H, parting": 1.37, "H–N, forming": 1.25}, "bader_charge_of_the_gas's_atoms_at_its_end_e": -0.31, "vibrations": "calculated and estimated", "log10_prefactor_per_second_at_250_C": 12.7, "notes_on_the_results": {"doubts": ["By r²SCAN+rVV10 at 250 °C its H could return within a second, so its rate holds only if that H is carried off."]}}, "other_reactions": [{"equation": "aniline → C₆H₆N* + H*, by C–H scission, on the face's metal atoms", "doubts": ["Some of these results are doubtful; see the notes after them."], "notes_on_the_results": {"doubts": ["Its reaction energy is that of a lower form of the product, to which no way was calculated."]}}, {"equation": "aniline → C₆H₆N* + H*, by C–H scission, with the H going to the face's N", "notes_on_the_results": {"doubts": ["At 250 °C its product mostly falls back."]}}]}, "Si₃N₄": {"cell": "1.16 nm², 105 atoms before the gas, 1×1 k-points and 510 eV", "whole_molecule": {"held_by": "1 hydrogen bond between its H and the face's N", "shortest_distances_Å": {"its H to the face's N": 2.11}, "bader_charge_of_the_bound_molecule_e": -0.02, "binding_energy_eV": {"r²SCAN+rVV10": -0.89, "rev-vdW-DF2": -0.82, "optB88-vdW": -0.97, "HSE06-D3(BJ)": -0.98, "ωB97M-V": -0.91, "spread": "0.16 eV (18%)"}, "vibrations": "calculated", "desorption": {"log10_prefactor_per_second_at_250_C": 17.1, "log10_rate_constant_per_second": {"r²SCAN+rVV10": [7.8, 9.6, 10.8], "rev-vdW-DF2": [8.7, 10.3, 11.4], "optB88-vdW": [6.8, 8.8, 10.1], "HSE06-D3(BJ)": [6.8, 8.8, 10.1], "ωB97M-V": [7.6, 9.4, 10.7], "spread": [1.9, 1.5, 1.3]}}}, "fastest_reaction_by_r²SCAN+rVV10_at_250_C": {"equation": "aniline → NHPh* + H*, by N–H scission, opening one of the face's Si–N bonds", "sort": "scission of its N–H bond", "lengths_at_its_top_Å": {"N–H, parting": 1.36, "N–Si, parting": 1.89, "H–N, forming": 1.26, "N–Si, forming": 2.05}, "bader_charge_of_the_gas's_atoms_at_its_end_e": -0.46, "vibrations": "calculated", "log10_prefactor_per_second_at_250_C": 11.9}, "other_reactions": [{"equation": "NH₂* + aniline → NHPh* + NH₃", "r²SCAN+rVV10": {"reaction_energy_with_the_by_product_in_the_gas_eV": -0.27}}]}}, "inhibitor_layers": {"TiN(100)": {"form": "a layer of C₆H₆N from aniline, held by N–Ti bonds (aniline → C₆H₆N* + ½ H₂)", "doubts": ["Some of these results are doubtful; see the notes after them."], "molecules_in_the_cell": 8, "height_Å": 6.5, "bonds_to_the_face": {"N–Ti": {"for_each_molecule": 1.0, "mean_Å": 1.97}}, "share_of_the_face_hidden_from_above": 0.92, "widest_opening_from_above_Å": 0.9, "widest_opening_with_one_missing_Å": 2.0, "energy_of_adding_the_first_eV": {"r²SCAN+rVV10": -1.27, "rev-vdW-DF2": -0.99, "optB88-vdW": -1.19, "spread": "0.28 eV (22%)"}, "loss_by_H₂O": {"equation": "C₆H₆N* + H₂O → aniline + OH*", "note": "In r²SCAN+rVV10 its top is crossed far faster than this, and the rate is set by the escape of what leaves.", "reaction_energy_with_the_by_product_adsorbed_eV": {"r²SCAN+rVV10": -1.43, "rev-vdW-DF2": -1.23, "optB88-vdW": -1.3, "spread": "0.20 eV (14%)"}, "reaction_energy_with_the_by_product_in_the_gas_eV": {"r²SCAN+rVV10": 0.3, "rev-vdW-DF2": 0.34, "optB88-vdW": 0.52, "spread": "0.22 eV (73%)"}, "the_same_with_the_product_settled_to_a_lower_form_which_the_rates_do_not_use_eV": {"r²SCAN+rVV10": 0.02, "rev-vdW-DF2": 0.1, "optB88-vdW": 0.26, "spread": "0.24 eV"}, "vibrations": "calculated"}, "notes_on_the_results": {"doubts": ["The program warned of the cell with 4 molecules (density in vacuum).", "The program warned of the cell with 5 molecules (density in vacuum).", "The program warned of the cell with 6 molecules (density in vacuum).", "The program warned of the cell with 7 molecules (density in vacuum).", "The program warned of the cell with 8 molecules (density in vacuum).", "The program warned of the cell with 9 molecules (density in vacuum).", "The program warned of the layer with a hole (density in vacuum)."]}}, "Si₃N₄": {"no_layer": "No layer was built, since by r²SCAN+rVV10 the whole molecule leaves within a second even at 100 °C, and no reaction that was found would leave a lasting product within an hour at 1 kPa and up to 400 °C."}}, "precursor_on_a_full_layer": {"TiN(100)": {"cell": "1.78 nm², with 264 atoms in the slab and its layer, 2×2 k-points and a cutoff of 510 eV", "not_searched": ["The clean face's reaction ZrCp(NMe₂)₃ → C₁₁H₂₂N₃Zr* + H*, by C–H scission, with the H going to the face's N wasn't searched here.", "The clean face's reaction ZrCp(NMe₂)₃ → Zr(NMe₂)₃* + C₅H₅* wasn't searched here."], "whole_molecule": {"held_by": "no bond or hydrogen bond, going by distances", "shortest_distances_Å": {"its H to an inhibitor's C": 2.67}, "height_of_its_Zr_above_the_undisturbed_layer's_highest_heavy_atom_Å": 4.0, "bader_charge_of_the_bound_molecule_e": 0.0, "binding_energy_eV": {"r²SCAN+rVV10": -0.6, "rev-vdW-DF2": -0.52, "optB88-vdW": -0.79, "spread": "0.27 eV (45%)"}, "vibrations": "estimated", "desorption": {"log10_rate_constant_per_second": {"r²SCAN+rVV10": ["at once", "at once", "at once"], "rev-vdW-DF2": ["at once", "at once", "at once"], "optB88-vdW": [10.9, 12.4, "at once"]}}}}}, "precursor_on_a_layer_with_one_molecule_missing": {"TiN(100)": {"cell": "1.78 nm², with 251 atoms in the slab and its layer, 2×2 k-points and a cutoff of 510 eV", "not_searched": ["The clean face's reaction ZrCp(NMe₂)₃ → C₁₁H₂₂N₃Zr* + H*, by C–H scission, with the H going to the face's N wasn't searched here.", "The clean face's reaction ZrCp(NMe₂)₃ → Zr(NMe₂)₃* + C₅H₅* wasn't searched here."], "whole_molecule": {"held_by": "no bond or hydrogen bond, going by distances", "shortest_distances_Å": {"its H to an inhibitor's H": 2.18}, "height_of_its_Zr_above_the_undisturbed_layer's_highest_heavy_atom_Å": 2.8, "bader_charge_of_the_bound_molecule_e": -0.01, "binding_energy_eV": {"r²SCAN+rVV10": -0.78, "rev-vdW-DF2": -0.71, "optB88-vdW": -1.04, "spread": "0.33 eV (42%)"}, "vibrations": "estimated", "desorption": {"log10_prefactor_per_second_at_250_C": 19.0, "log10_rate_constant_per_second": {"r²SCAN+rVV10": [11.0, 12.6, "at once"], "rev-vdW-DF2": [11.9, "at once", "at once"], "optB88-vdW": [8.0, 10.1, 11.5], "spread": [null, null]}}}, "fastest_reaction_by_r²SCAN+rVV10_at_250_C": {"equation": "ZrCp(NMe₂)₃ → Zr(C₅H₅)(NMe₂)₂* + NMe₂*", "sort": "scission of its Zr–NMe₂ bond", "lengths_at_its_top_Å": {"Zr–N, parting": 2.97}, "reaction_energy_eV": {"r²SCAN+rVV10": -0.58, "rev-vdW-DF2": -0.39, "optB88-vdW": -0.73, "spread": "0.34 eV (59%)"}, "vibrations": "estimated", "log10_prefactor_per_second_at_250_C": 9.7}, "other_reactions": [{"equation": "[C₆H₆N]* + ZrCp(NMe₂)₃ → NMe₂* + [C₆H₆N]Zr(C₅H₅)(NMe₂)₂*, where the inhibitor's group is in square brackets", "doubts": ["Some of these results are doubtful; see the notes after them."], "r²SCAN+rVV10": {"reaction_energy_eV": -0.69}, "notes_on_the_results": {"doubts": ["Its product is a neutral ZrC₁₅H₂₃N₃ with no bond to the face or the layer, which could desorb. That wasn't calculated, so its rate isn't that of anything's staying, and leaves out any escape before that product falls back.", "Other bonds changed too, or an inhibitor was pushed up, and the energies include that."]}}]}}, "comparison": {"about": "These are calculated steps on ideal slabs, and no forecast of whether or where a film grows, even where the methods agree. A rule that we built on such steps called 22 of 50 published cases of selective deposition rightly (44%), where always saying “no selectivity” gets 25. What follows comes from the same states as the rates above. The precursor's uptake is how often an empty site gains it for at least a second. Where the bound molecule stays that long, every collision is assumed to count, less any that a calculated saddle before that state turns back. Otherwise it's the collisions times the chance of its likeliest reaction that leaves its central atom there. It has a range where a product can fall back or carry that atom off, or where the whole molecule, if it ignored its neighbours, would fill most sites but leaves within a second, as the further step that uses that state up takes a second or no time. Where r²SCAN+rVV10 has a by-product leave within that second, its calculated exit is the further step, and gives no range. By our own criterion the inhibitor stays where a lone molecule takes the layer's form within 100 s at 100 Pa, and then can't return to the gas within a second. A form that loses an H to a metal, or an acidic one to a bare metallic nitride's N or a metal's adsorbed O (whose hop to the metal is assumed), stays instead unless it's over 0.2 eV uphill in free energy, with that H adsorbed or gone as H₂ at 0.1 Pa, and always where we lack the H's energy. The layer is then taken to be complete, unless heat removes one of its molecules, or takes one over the top of a scission on a metal (other than a β hydrogen's), within a second, which may only thin it, and the precursor then has no rate. Nor has it where a form that wouldn't last crosses such a top, or loses one of two fragments other than H, sooner than it returns to the gas. Otherwise, where no form stays the surface is taken to be clean, though a few molecules may still break there, and where only another form does, whose layer wasn't calculated, the precursor has no rate. A layer is full by our own cut-off on what a further molecule gains, and a missing molecule's site is as it was before the inhibitor came. Further bonds, cross-links and reactions of a molecule's leftover ligands are left out, and only a few sorts of loss were searched. A form that has given off a by-product is assumed not to return, though on a hydroxylated oxide it might, by taking a neighbouring OH's proton.", "the_inhibitor's_fate": {"TiN(100)": {"note": "These leave out its decomposition, which has no calculated rate.", "r²SCAN+rVV10": ["stays unless it decomposes", "stays unless it decomposes", "stays unless it decomposes"], "rev-vdW-DF2": ["stays unless it decomposes", "stays unless it decomposes", "stays unless it decomposes"], "optB88-vdW": ["stays unless it decomposes", "stays unless it decomposes", "stays unless it decomposes"]}, "Si₃N₄": {"r²SCAN+rVV10": ["reacts too slowly to stay", "reacts too slowly to stay", "reacts too slowly to stay"], "rev-vdW-DF2": ["reacts too slowly to stay", "reacts too slowly to stay", "reacts too slowly to stay"], "optB88-vdW": ["reacts too slowly to stay", "reacts too slowly to stay", "reacts too slowly to stay"], "HSE06-D3(BJ)": ["reacts too slowly to stay", "reacts too slowly to stay", "reacts too slowly to stay"], "ωB97M-V": ["reacts too slowly to stay", "reacts too slowly to stay", "reacts too slowly to stay"]}}, "log10_of_the_precursor's_uptake_on_TiN(100)_over_that_on_Si₃N₄": {"without the inhibitor": {"r²SCAN+rVV10": [1.3, 2.6, 3.3], "rev-vdW-DF2": [3.4, 3.2, "1.3 to 2.3"], "optB88-vdW": [0.2, 1.3, 1.2], "spread": [3.2, 1.9, 2.1]}}, "at_250_C": {"without the inhibitor": "By r²SCAN+rVV10, on TiN(100) the precursor is taken up by reacting (ZrCp(NMe₂)₃ → Zr(C₅H₅)(NMe₂)₂* + NMe₂*), at about 10^4 s⁻¹. On TiN(100) part of that reaction's way has no calculated top, so the rate may be too high. On Si₃N₄ the precursor is taken up by reacting (N–H* + ZrCp(NMe₂)₃ → N–Zr(C₅H₅)(NMe₂)₂* + HNMe₂), at about 10^1 s⁻¹. Its calculated uptake is at least tenfold faster on TiN(100) by all 3 methods. It's over 1 s⁻¹ on both by r²SCAN+rVV10 and optB88-vdW."}}, "run_times": {"about": "Measured hours of all the calculations that this pair draws on, most of which other records share. A card is a GPU.", "programs": ["dft", "dft", "PET-MAD-S 1.6.0", "simple-dftd3 1.7"], "r²SCAN+rVV10": {"core_hours": 2127.43}, "rev-vdW-DF2": {"core_hours": 157.0}, "optB88-vdW": {"core_hours": 203.16}, "HSE06-D3(BJ)": {"core_hours": 10.94, "card_hours": 0.05}, "ωB97M-V": {"core_hours": 32.02, "card_hours": 0.09}, "searches, and other runs": {"core_hours": 746.41, "card_hours": 0.24}}}